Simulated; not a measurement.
{"formula": "TlCeP2S6", "space_group": "P2_1/c", "property": "Bader charges", "method": {"name": "r²SCAN, with Bader's analysis of the density", "program": "our DFT code", "known_error": "In our tests on over 100 crystals, our DFT code's and VASP's mean charges of an element differed by 0.01 e in the median, and by about 0.3 e at most, in perchlorates, where our DFT code's match a calculation with all the electrons."}, "notes": ["Sites are numbered by element in the order of the structure's list, and are given only where an element's atoms differ by 0.05 e or more.", "A Bader charge is not an oxidation state: in a salt it's usually smaller, and in an alloy it also counts how the atoms share the space.", "Our own script averages the atoms' charges, and gives any maximum of the density on a bond between two like atoms of a non-metal or metalloid to those atoms.", "The values leave out spin–orbit coupling.", "The remaining notes are on the crystal's structure and ground state.", "r²SCAN leaves the 4f electron of trivalent Ce at the Fermi level, which can make an insulator a metal. A partly filled 4f shell has several states in r²SCAN, and a calculation can end in one that is up to 0.1 eV per atom above the lowest.", "r²SCAN can choose the wrong magnetic order, or give one to a crystal that really has none."], "caution": "The crystal's structure or ground state is in some doubt; see the notes after the results.", "values": {"mean_charges_e": {"Tl": 0.69, "Ce": 1.95, "P": 1.39, "S": -0.9}, "charges_of_unlike_sites_e": {"P1": 1.48, "P2": 1.3}, "mean_basin_volumes_Å3": {"Tl": 31.4, "Ce": 20.4, "P": 10.6, "S": 28.9}}, "structure": {"cell": {"a": 12.151, "b": 7.536, "c": 11.407, "beta": 109.36}, "sites": [["Tl", "4e", 0.1272, 0.0952, 0.373], ["Ce", "4e", 0.352, 0.6071, 0.5975], ["P", "4e", 0.2128, 0.621, 0.2703], ["P", "4e", 0.3302, 0.0988, 0.7563], ["S", "4e", 0.1193, 0.5252, 0.3711], ["S", "4e", 0.1337, 0.7064, 0.0953], ["S", "4e", 0.2279, 0.215, 0.1449], ["S", "4e", 0.3268, 0.6905, 0.865], ["S", "4e", 0.4104, 0.1846, 0.9329], ["S", "4e", 0.4467, 0.5202, 0.1872]], "relaxed_in": "r²SCAN", "starting_structure": "a calculated one from the Materials Project"}, "ground_state": {"method": "r²SCAN", "program": "our DFT code", "energy_above_hull_meV_per_atom": 0, "magnetic_order": "ferromagnetic", "kind_of_order_is_decided_in_this_method": false}, "notes_on_the_results": {"notes": ["The remaining notes are on the crystal's structure and ground state.", "The magnetic order is undecided, since the lowest states are too close to rank with confidence.", "Beside the open 4f shell of trivalent Ce, the gap in r²SCAN usually opens at the 4f levels, and one of this size was typically a third of HSE06's in our tests."]}, "run_times": {"this_property": ["Our DFT code, r²SCAN single point with Bader charges (40 atoms, 50 k-points, spin-polarised): 4.4 min on 16 vCPUs (AMD EPYC)."]}}